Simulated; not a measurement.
{"formula": "AgIr2S4", "space_group": "Fd-3m", "property": "plasma frequency and Fermi velocity", "method": {"name": "r²SCAN", "program": "The DFT code and BoltzTraP2 26.3.1", "known_error": "In our tests on 28 metals, its plasma frequencies missed the measured ones by 13% in the median and were mostly too high, most of all in the magnets Fe and FeSn, at 1.7 and 2.6 times the measured."}, "notes": ["BoltzTraP2 interpolated the bands from 84 irreducible k-points. The sums over the Fermi surface are at 300 K, without spin–orbit coupling. The plasma frequency is Drude's, unscreened. All electrons are taken to have one mean free path λ, which isn't calculated. Correlations that make electrons heavier are left out."], "structure": {"origin_choice": 2, "cell": {"a": 10.127}, "sites": [["Ag", "8a", 0.125, 0.125, 0.125], ["Ir", "16d", 0.5, 0.5, 0.5], ["S", "32e", 0.2664, 0.2664, 0.2664]], "relaxed_in": "r²SCAN", "starting_structure": "a calculated one, made by putting other elements into a structure from the Materials Project or the Crystallography Open Database and relaxing it with the learned potential PET-OMat"}, "values": {"plasma_frequency_eV": 2.09, "rms_fermi_velocity_1e5_m_per_s": 2.03, "resistivity_times_mean_free_path_1e-16_ohm_m2": 24.2}, "ground_state": {"method": "r²SCAN", "program": "dft", "energy_above_hull_meV_per_atom": 20, "magnetic_order": "none"}, "notes_on_the_results": {"notes": ["On their own k-mesh, these sums have 0.75 states per eV and atom at the Fermi level."]}, "run_times": {"this_property": ["r²SCAN single point with band energies, 2 runs (14 atoms, 6×6×6 k-mesh): 13 s (bands at 20 k-points) and 19 s (bands at 35 k-points) on 4 vCPUs (AMD EPYC).", "r²SCAN single point with band energies, 3 runs (14 atoms, 6×6×6 k-mesh): from 10 s (bands at 84 k-points) to 32 s (bands at 320 k-points) on 16 vCPUs (AMD EPYC), summing to 69 s.", "BoltzTraP2, band interpolation and Boltzmann transport, 3 runs (14 atoms, 6 bands): from 3 s (20 irreducible k-points) to 4 s (84 irreducible k-points) on 4 vCPUs (AMD EPYC), summing to 10 s.", "Together these used 21 vCPU-minutes."]}}